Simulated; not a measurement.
{"formula": "ClO2", "space_group": "Pbca", "property": "Bader charges", "method": {"name": "r²SCAN+rVV10, with Bader's analysis of the density", "program": "our DFT code", "known_error": "In our tests on over 100 crystals, our DFT code's and VASP's mean charges of an element differed by 0.01 e in the median, and by about 0.3 e at most, in perchlorates, where our DFT code's match a calculation with all the electrons."}, "notes": ["Sites are numbered by element in the order of the structure's list, and are given only where an element's atoms differ by 0.05 e or more.", "A Bader charge is not an oxidation state: in a salt it's usually smaller, and in an alloy it also counts how the atoms share the space.", "Our own script averages the atoms' charges, and gives any maximum of the density on a bond between two like atoms of a non-metal or metalloid to those atoms."], "caution": "The crystal's structure or ground state is in some doubt; see the notes after the results.", "structure": {"cell": {"a": 5.305, "b": 10.572, "c": 6.469}, "sites": [["Cl", "8c", 0.1728, 0.114, 0.008], ["O", "8c", 0.0774, 0.2103, 0.153], ["O", "8c", 0.2201, 0.5125, 0.601]], "relaxed_in": "r²SCAN+rVV10", "starting_structure": "a calculated one from the Materials Project"}, "values": {"mean_charges_e": {"Cl": 1.73, "O": -0.87}, "charges_of_unlike_sites_e": {"O1": -0.89, "O2": -0.84}, "mean_basin_volumes_Å3": {"Cl": 14.2, "O": 15.6}}, "ground_state": {"method": "r²SCAN+rVV10", "program": "our DFT code", "energy_above_hull_meV_per_atom": 196, "magnetic_order": "none"}, "notes_on_the_results": {"notes": ["The remaining notes are on the crystal's structure and ground state.", "Learned potentials relaxed some other structures of this formula and put them higher, and DFT didn't calculate them, so one may still be lower.", "In our tests on crystals of molecules, so narrow a gap in r²SCAN+rVV10 was typically 25 to 40% narrower than HSE06's, which may itself be too narrow."]}, "run_times": {"this_property": ["Our DFT code, r²SCAN+rVV10 single point with Bader charges (24 atoms, 108 k-points): 22 s on 16 vCPUs (Intel Xeon)."]}}